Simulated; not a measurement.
{"formula": "Ca4AsPO", "space_group": "I4mm", "property": "point defect", "of": {"defect": "interstitial H"}, "method": {"name": "r²SCAN supercell at one k-point, searched from several starting structures in PBEsol, corrected for its size, and set against HSE06's band edges", "program": "VASP 6.6.1, with our DFT code for the band edges and the permittivity, and pydefect 0.10.1 for the correction", "known_error": "Hydrogen's levels were 0.07 eV from measured ones on average in eight semiconductors; formation energies were 0.5 eV off for Schottky and Frenkel pairs, nearly all in halides, and a like calculation of neutral oxygen vacancies was 0.8 eV off."}, "notes": ["Charges from +1 to −1 were calculated, in a supercell of 49 atoms whose images lie 10.1 Å apart. There, at one mean-value k-point, away from Γ, VASP relaxed 13 defect structures with PBEsol, and then, with r²SCAN, the best at each charge that the defect held. A relaxation stops, often at its first step in the second functional, once it is predicted to gain under 4 meV more in the first or 8 meV in the second, and that gain is counted. One that runs out of steps may have up to 50 meV left. The size correction (after Kumagai and Oba) uses a static permittivity of 21 to 24 by axis.", "H₂ is taken as no richer than at 1000 K and 1 bar, and all else is at 0 K. Steam and hydrogen's other gaseous compounds are counted only as solids at 0 K, so in a crystal that hydrogen reduces easily the true formation energy is higher.", "Only its likeliest places were calculated, so a lower one may have been missed. Only the nearest neighbours are listed, so longer bonds may be left out.", "The remaining notes are on the crystal's structure and ground state.", "The gap in r²SCAN is typically 20 to 30% too narrow, by our tests."], "caution": "Some of these results are doubtful; see the notes after them.", "structure": {"cell": {"a": 4.508, "c": 15.245}, "sites": [["Ca", "2a", 0, 0, 0], ["Ca", "2a", 0, 0, 0.3455], ["Ca", "4b", 0, 0.5, 0.1679], ["As", "2a", 0, 0, 0.8071], ["P", "2a", 0, 0, 0.5342], ["O", "2a", 0, 0, 0.164]], "relaxed_in": "r²SCAN", "starting_structure": "a calculated one from the Alexandria database"}, "values": {"host_band_gap_eV": 2.03, "stable_charges": [1, -1], "transition_levels": [{"charges": "+1/-1", "above_valence_band_eV": 1.12, "below_conduction_band_eV": 0.91}], "formation_energy_with_fermi_level_at_valence_band_top_eV": {"+1": 0.22, "-1": 2.47}, "formation_energy_with_fermi_level_in_mid_gap_eV": 1.24, "growth_for_these_energies": {"favours_the_defect": "most", "chemical_potentials_from_elements_at_0_K_eV": {"H": -0.71}, "in_equilibrium_with": ["H₂ gas at 1000 K and 1 bar"]}}, "ground_state": {"method": "r²SCAN", "program": "our DFT code", "energy_above_hull_meV_per_atom": 1, "magnetic_order": "none"}, "notes_on_the_results": {"notes": ["Aligned by the mean electrostatic potential, HSE06's valence-band top lies 0.26 eV below r²SCAN's, and its conduction-band bottom 0.14 eV above r²SCAN's, whose gap is 1.63 eV with the supercell's settings. Unless it is said below, a deep level stays put while those edges move, so its depth changes by that edge's shift.", "The level (+1/−1) takes more than one electron at once (negative U), and there the charge 0 lies 0.51 eV higher with its electron self-trapped (and its self-interaction taken out).", "At a charge of +1, it has 1 P at 1.46 Å. At a charge of −1, it has 4 Ca at 2.27 to 2.30 Å.", "These further numbers aren't settled. The distortion that traps the electron costs 1.08 eV, so that its light would peak at 0.56 eV.", "With the Fermi level at the valence-band top, the formation energy is 1.85 eV at a charge of 0. By these runs that charge is never stable."]}, "run_times": {"this_property": ["Our DFT code, r²SCAN single point (7 atoms, 75 k-points): 5 s on 4 vCPUs (Intel Xeon).", "Our DFT code, HSE06 single point with band energies (7 atoms, 75 k-points, bands at 1 k-point): 16 s on 16 vCPUs (AMD EPYC).", "Our DFT code, r²SCAN single point with band energies (7 atoms, 147 k-points, bands at 4 k-points): 6 s on 4 vCPUs (Intel Xeon).", "Our DFT code, r²SCAN DFPT Γ-point phonons, permittivity and Born charges with their ground state (7 atoms, 100 k-points, 600-point k-mesh for the density and further k-points of its own for the field's response): 45 s on 16 vCPUs (Intel Xeon).", "pydefect, finite-size charge corrections, 20 runs: 2 to 4 s each on 4 vCPUs, summing to 54 s.", "Its runs, timed or not, include those on the perfect crystal, and any on an element, but not those behind its hull of competing phases."]}}